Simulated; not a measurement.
{"formula": "ZnSbF7", "space_group": "Imma", "property": "lattice thermal conductivity", "of": {"temperature_K": 300}, "method": {"name": "the phonons' Boltzmann equation with three-phonon, four-phonon and isotope scattering, and wave-like tunnelling between branches, on forces from r²SCAN", "program": "The DFT code, phono3py 4.13 and FourPhonon 1.3, with our own scripts for the force constants", "known_error": "In our tests near 300 K, some in PBEsol, crystals that were too anharmonic for this method or had imaginary modes came out at 0.3 to 4 times the measured value."}, "notes": ["The crystal is taken as perfectly ordered, and any mixing of its elements on one kind of site, as in a solid solution, would usually lower the conductivity, and greatly if their masses differ widely.", "An element's sites are numbered in the order in which the structure lists them.", "Wavevectors q are in the reciprocal axes of the conventional cell. After ≡ comes the shortest equivalent one.", "The values leave out spin–orbit coupling.", "The remaining notes are on the crystal's structure and ground state.", "The gap of a halide in r²SCAN is typically 25 to 35% too narrow, by our tests."], "caution": "Some of these results are doubtful; see the notes after them.", "values": {"conductivity_W_per_m_K": null}, "structure": {"cell": {"a": 7.205, "b": 11.251, "c": 7.011}, "sites": [["Zn", "4c", 0.25, 0.25, 0.25], ["Sb", "4a", 0, 0, 0], ["F", "4e", 0, 0.25, 0.3286], ["F", "8h", 0, 0.0364, 0.7412], ["F", "16j", 0.1875, 0.118, 0.0432]], "relaxed_in": "r²SCAN", "starting_structure": "a guess, made by putting other elements into another crystal's structure, and relaxing or resizing it with learned potentials"}, "ground_state": {"method": "r²SCAN", "program": "dft", "energy_above_hull_meV_per_atom": 3, "magnetic_order": "none"}, "notes_on_the_results": {"notes": ["The conductivity isn't settled, since at 300 K the calculated widths of its phonons are on average 16.0% of their frequencies, counting none as over 100%, and we trust this perturbation theory only up to 8%. Without four-phonon scattering, whose calculated rates are unsure once they are so high, the mean width would be 4.3%. The fitted force constants give no imaginary phonon.", "The solution itself came to 0.71 W/(m K), as a mean over directions. That and the figures below may be far off, and count as no values. In our tests, crystals that were too anharmonic mostly came out at 0.4 to 0.9 times their measured conductivities, but CuI at 4 times. The force constants were fitted to the forces in 78 randomly displaced supercells, with Born charges found by perturbation theory with r²SCAN.", "By direction, the solution came to 0.85 W/(m K) along a, 0.73 along b and 0.54 along c.", "The heat capacity is 2.15 MJ/(m³ K). In displacements as large as classical thermal motion's, the cubic forces are 19% of the harmonic ones. The strongest bonds set that figure, which says little of a loosely held atom. Over all the modes, most of which carry little heat, the phonons' widths are on average 16.0% of their frequencies, and would be 4.3% without four-phonon scattering. Four-phonon collisions make 47% of the scattering of those that carry the heat.", "Half of the heat is carried by phonons below 156 cm⁻¹, and nine tenths below 548, in a spectrum that reaches 728 and whose widest gap runs from 383 to 463. Half is carried by free paths of over 0.72 nm, in modes that hold 6.4% of the heat capacity. Half is carried by phonons that are faster than 1.5 km/s, and half by those that live longer than 0.43 ps. These medians follow whichever modes still carry the heat, so more scattering can raise them.", "By frequency, in steps of 100 cm⁻¹ from zero, the shares of the heat are 38, 19, 14, 10, 4 and 11%, with 4% above 600. By branch, counted from the lowest at each wavevector, the first 6 carry 12, 15, 6, 1, 0 and 0%, and the other 48 together 66%.", "These are the 8 modes with the largest shares of the heat on this mesh of 490 wavevectors, each with its number of equivalent wavevectors, its frequency, speed and lifetime, and their joint share: branch 2 at q = (0, 1/5, 0), ×2, 14 cm⁻¹, 2.4 km/s, 14 ps, 3.0%; branch 2 at q = (1/7, 1/5, 0), ×4, 21 cm⁻¹, 2.1 km/s, 8.2 ps, 2.6%; branch 1 at q = (0, 1/5, 1/7), ×4, 10 cm⁻¹, 1.9 km/s, 5.5 ps, 1.4%; branch 3 at q = (0, 1/5, 0), ×2, 23 cm⁻¹, 3.6 km/s, 2.0 ps, 1.0%; branch 2 at q = (1/7, 0, 0), ×2, 15 cm⁻¹, 2.1 km/s, 5.0 ps, 1.0%; branch 2 at q = (1/7, 2/5, 0), ×4, 31 cm⁻¹, 1.9 km/s, 4.6 ps, 0.9%; branch 2 at q = (0, 1/5, 1/7), ×4, 17 cm⁻¹, 1.8 km/s, 3.8 ps, 0.9%; branch 2 at q = (1/7, 1/5, 1/7), ×8, 24 cm⁻¹, 1.9 km/s, 1.7 ps, 0.8%. The modes nearest Γ also stand for the longer waves that the mesh misses, so their shares, and those of the lowest frequencies, depend on the mesh. The four-phonon rates are sampled at random, so the lifetime and share of a mode that is scattered mostly that way can be far off.", "It would be 74% higher without four-phonon scattering, the same with one isotope of each element, and 1% lower by relaxation times, which treat every collision as resisting the flow. Tunnelling between modes gives 62% of it, or 0.44 W/(m K), which is left out of the shares of the heat above. Our own correction for the longest sound waves, which phono3py's mesh samples poorly, gives 2% of the conductivity. In grains of 100 nm, whose walls scatter every phonon, it is 0.70 W/(m K), or 99% as much. That includes 0.44 W/(m K) of tunnelling, which was calculated again with the walls' scattering added to the modes' widths. Of the heat in those grains, tunnelling aside, half is carried below 163 cm⁻¹ and nine tenths below 549, and the lowest three branches carry 30%. With tunnelling, the conductivity within such a grain is 0.85 W/(m K) along a, 0.72 along b and 0.54 along c. Tunnelling isn't calculated again for the mean values without four-phonon scattering and with one isotope of each element, but is held at 0.44 W/(m K).", "By the fitted force constants, the lowest optical mode at Γ is 49 cm⁻¹, with 47% of its kinetic energy on Sb, 43% on F (23% on F3 and 14% on F2) and 11% on Zn; and the lowest mode of the waves that double the cell, at the zone-boundary point q = (0, 0, 1) ≡ (0, 1, 0), is 19 cm⁻¹, with 53% of its kinetic energy on Sb and 47% on F (31% on F3 and 16% on F2). Under 40 cm⁻¹ the fit can be off by tens of cm⁻¹, and can hide a weak instability. A mode can be low because its atoms are heavy, so these shares needn't show which atom is held most loosely.", "At 300 K its phonons are strongly damped. Heat then also shifts their frequencies, which is left out, and can change the value by a third or more.", "A separate calculation of its harmonic spectrum, by frozen waves, found no imaginary mode at its own wavevectors."]}, "run_times": {"this_property": ["Drawing of randomly displaced supercells: 2 s on 4 vCPUs (AMD EPYC).", "r²SCAN single point, 58 runs: from 8 s (72 atoms, 4 k-points) to 23 s (90 atoms, 9 k-points) on 16 vCPUs (AMD EPYC), summing to 11 min.", "r²SCAN single point, 24 runs: from 13 s to 18 s (both of those: 54 atoms, 4 k-points) on 4 vCPUs (AMD EPYC), summing to 6.1 min.", "r²SCAN DFPT permittivity and Born charges with their ground state (18 atoms, 32 k-points, further k-points of its own for the field's response): 17 s on 16 vCPUs (AMD EPYC).", "phono3py and FourPhonon, phonon Boltzmann transport with three-phonon scattering and randomly sampled four-phonon processes, after a fit of force constants to given forces (18 atoms, 490 three-phonon q-points): 3.6 min on 16 vCPUs (Intel Xeon).", "Together these used 4.5 vCPU-hours."]}}